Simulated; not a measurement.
{"film": "amorphous In–Ga oxide (In:Ga = 3:1)", "defect": "one N in place of an O", "series": "N atoms in place of O in amorphous In–Ga oxide (In:Ga = 3:1), from site to site", "method": "Plane-wave PAW DFT in our DFT code, at the one k-point (¼, ¼, ¼) and at the film's own fixed lattice. r²SCAN found the structures, with the middle of a smooth cutoff at 330 eV in the searches and then at 540 eV. HSE06, DD-PBE0 and HISS are single points at those structures, at 510 eV. DD-PBE0 has 1/ε∞ = 0.255 of exact exchange, by the film's calculated ε∞, and HISS is a double range-separated hybrid. An even number of electrons was relaxed without spin, and then tested for a lower magnetic state in r²SCAN, but not in the hybrids. \"HSE06, relaxed\" is no single point, but has each structure converged again in HSE06. At each charge DFT relaxed starting structures about the site. Where a first round of those gave a form of the wanted sort, with an even number of electrons, a learned potential proposed more. The lowest form of that sort was taken, which needn't be the lowest in the cell. Where hops were searched, it then settled, step by step, into any lower minimum that it reaches with its charge kept, either over less than 0.2 eV or, if that minimum is no hop away, by a way no higher than its lowest hop. The film wasn't annealed about it. At −1 it's the ion N³⁻ at the chosen O's site, or within 2.5 Å of it. At 0 that N has one hole, and at +1 it's bonded to a neighbouring O, wherever the two then lie. A lone N with two holes, or one that is bonded to several O, wasn't searched. A single hole counts as trapped if two atoms have at least 0.45 of its spin in r²SCAN, by Hirshfeld's moments. r²SCAN tends to spread a hole, and to distort the film too little about it. It may find none where a hybrid would, and the hybrids' single points may bind one too weakly. That, or a missed form, would make the correlation energy U too low. A formation energy has the Fermi level at the same method's conduction edge, counts N from ½N₂ and O from ½O₂ at rest, and has Kumagai and Oba's correction for a charge's images. A level (q/q′) is the Fermi level at which those charges' lowest forms tie. Unless they say otherwise, levels are counted from the same method's conduction edge in the perfect cell, with its atoms at rest, so a positive one is in the band. The valence edge is that cell's highest filled level, and a level under it means that the holes would rather be in the band. Two charges' forms may lie at different places, and what is calculated from both then includes the energy of that move. The edges are from a 2×2×2 mesh through Γ. Electrons that spread over more than a quarter of the atoms are the band's, and give no value. Atoms' charges and spins, lengths and harmonic wavenumbers are r²SCAN's, the last with all but the defect's own atoms held. A free energy adds the ideal gases, those atoms' modes and an O₂'s spin states, less the chosen O's three modes for each O of the film that those atoms include or replace, and no other change in the film's vibrations or edges. To see whether the glass itself had relaxed, each of r²SCAN's forms was undone and relaxed, which can miss a gain. A form one hop away wasn't, and may include one. It's the end of a hop that was recorded, and others may end lower. In, Ga and Zn count as bonded to O, F or N within 2.65, 2.35 and 2.5 Å, and to Cl within 0.35 more. Two anions are bonded within 2.1 Å, or 2.3 with Cl. A metal's count of O leaves out an added O₂. Its bond to O is broken or made if it passes that length by 0.15 Å on both sides. Coordinates are in Å from the middle of the defect's anions, or from the O that has most of a lone hole, as are a form's distances to the chosen site and to other forms. The film's change leaves out any atom that is added or taken out, with its bonds.", "film's_making": "The film is modelled by 8 cubic, periodic and stoichiometric cells of 180 atoms, with no surface and no hydrogen of their own. A learned potential cooled each from a melt, at 10 K/ps from 1,900 to 700 K, at no pressure. r²SCAN relaxed the cells to zero pressure, though a cube keeps a shear stress of about 1 GPa, and aged them: it put a vacancy (neutral, and +2) or a proton at each O, or a hydride beside each metal atom, relaxed, undid that and relaxed again, and kept any form that was over 0.04 eV lower with no O–O or metal–metal bond. A wider search can still find lower ones. A sputtered or ALD film isn't made so, and its structure may differ.", "known_errors": "At 30 sites of ten such defects in three compositions, r²SCAN's search was repeated with up to twice the starts and other random shakes. Of their 55 forms, 51 kept their energy within 0.05 eV. The other four differed by 0.3 to 0.5 eV (20 to 35% of r²SCAN's mean gap), two each way, so a search can miss a lower form. In cells four times as large, relaxed again in r²SCAN at the lower cutoff and with no new search, 55 formation energies moved by 0.13 eV, and 39 levels by 0.12 (root mean squares; both about 9% of that gap). Those of charged added O, of two holes and of two trapped electrons moved by up to 0.5. At the same structures, 16 r²SCAN levels differed in VASP by 0.04 eV, and 47 formation energies by 0.08 (root mean squares; 3 and 6% of that gap). From each method's conduction edge, 27 two-electron levels of added O, and of N, F or Cl in an O's place, lay on average 0.60 eV higher in r²SCAN than in the RPA with G₀W₀'s edge, and 0.42 higher in HSE06 (20 and 14% of G₀W₀'s gap). DD-PBE0's and HISS's differed from the RPA's by 2 and 4% of it (root mean squares).", "lab_check": "No energy or level of this defect in an amorphous film was compared with a measurement, so those and their trends with composition are unchecked. In crystals, the enthalpies of making Zn₃N₂, GaN and InN from their metals' oxides and N₂, with O₂ given off, were compared with measured ones, at 298 K and with r²SCAN's harmonic modes. HSE06's were 8% too low (0.39 eV for each N; a root mean square), which misses our bar of 0.2 eV, DD-PBE0's 8%, r²SCAN's 6% and HISS's 3%. HSE06's changes between metals were off by 22% of the measured changes, within our bar of 50%. In crystalline ZnO, the (0/−1) level's depth under the conduction edge was compared with a measured optical threshold. HSE06's was 45% too shallow (0.95 eV), which misses our bar of 0.3 eV, r²SCAN's 72%, DD-PBE0's 30% and HISS's 27%, though a threshold can overstate a level's depth. There HSE06 puts most of the neutral form's hole on N, as is observed. The level's change between oxides is unchecked. HSE06's gap of amorphous InGaZnO₄ is 21% under measured ones, and DD-PBE0's and HISS's are 8 to 9% over.", "cell": {"atoms": "In54 Ga18 O108", "side_Å": 13.35, "film's_density_g/cm³": 6.51}, "site": "cell 3, site 144 (In2Ga), an O that was chosen at random, apart from its cell's others", "that_O_in_the_perfect_film": {"its_metals_(and_how_many_O_each_has)": "Ga at 1.82 Å (4 O), In at 2.23 Å (5 O), In at 2.24 Å (5 O)", "Bader_charge_e": -1.3, "electron's_potential_energy_over_the_mean_at_O_eV": -0.15, "atoms_within_3.5_Å_of_it_xyz": "O 0.00 0.00 0.00; Ga 1.70 -0.54 0.33; In -0.82 -0.25 -2.05; In -1.01 0.70 1.87; O -1.91 2.00 0.42; Ga -0.72 2.82 -0.75; O -2.66 -1.03 -1.07; O 1.73 -2.22 1.29; O -0.83 1.87 -2.34; O 2.71 -1.09 -1.12; O 2.81 0.44 1.44; O -2.76 -0.46 1.75; O 0.38 0.16 3.32; O 0.76 -1.00 -3.18; O 1.11 3.19 -0.60; O -0.03 -3.40 -0.68"}, "cell's_gap_eV": {"r²SCAN": 1.28, "HSE06": 2.26, "DD-PBE0": 3.0, "HISS": 3.2, "HSE06, relaxed": 2.31}, "calculated_static_permittivity_in_the_correction": 15.0, "charges": [{"charge": "+1", "starting_structures": "33", "it_is": "N bonded to an O", "bonds": ["O–N at 1.516 Å"], "its_anions": [{"atom": "O", "its_metals_(and_how_many_O_each_has)": "Ga at 1.93 Å (4 O), In at 2.19 Å (5 O)", "Bader_charge_e": -0.91}, {"atom": "N", "its_metals_(and_how_many_O_each_has)": "Ga at 1.92 Å (3 O), In at 2.24 Å (4 O), In at 2.40 Å (5 O)", "Bader_charge_e": -0.89}], "from_the_chosen_site_Å": 0.69, "film's_change": {"furthest_move": "O by 1.48 Å", "move_over_0.5_Å": "1 O and 3 In", "bonds_broken": "4 In–O", "bonds_made": "5 In–O"}, "atoms_within_3.5_Å_xyz": "O -0.26 0.66 0.26; N 0.26 -0.66 -0.26; Ga 2.12 -0.94 0.13; Ga -0.06 2.17 -0.94; In -0.94 0.25 2.29; In -0.49 -0.72 -2.36; In -1.15 -2.52 0.30; O -0.32 1.36 -2.56; O -2.19 -1.23 1.64; O -2.31 -1.54 -1.25; O 1.68 2.75 -0.82; O 0.79 -0.31 3.25; O 3.23 0.09 1.17", "its_own_atoms'_wavenumbers_cm⁻¹": [790, 619, 570, 403, 321, 221], "formation_energy_eV": {"r²SCAN": 4.84, "HSE06": 4.87, "DD-PBE0": 5.21, "HISS": 5.46, "HSE06, relaxed": 4.9}, "of_which_the_images'_correction_in_r²SCAN_eV": 0.07, "to_add_for_a_free_energy_eV": {"against": "1 bar of N₂ and 0.2 bar of O₂", "100 °C": -0.04}}, {"charge": "0", "starting_structures": "8, of which 1 shared their charge with a band, or had no bond to hold it", "its_anions": [{"atom": "N", "its_metals_(and_how_many_O_each_has)": "Ga at 1.89 Å (3 O), In at 2.25 Å (4 O), In at 2.27 Å (4 O)", "Bader_charge_e": -1.11, "spin": 0.83}], "atoms_with_at_least_0.1_of_the_hole's_spin": [{"atom": "N", "its_metals_(and_how_many_O_each_has)": "Ga at 1.89 Å (3 O), In at 2.25 Å (4 O), In at 2.27 Å (4 O)", "Bader_charge_e": -1.11, "spin": 0.83, "is_the_defect's_own_atom": true}], "from_the_chosen_site_Å": 0.05, "film's_change": {"furthest_move": "O by 0.06 Å"}, "atoms_within_3.5_Å_xyz": "N 0.00 0.00 0.00; Ga 1.78 -0.52 0.34; In -0.81 -0.21 -2.09; In -1.00 0.74 1.89; O -1.91 2.08 0.43; O -2.68 -0.99 -1.09; Ga -0.73 2.89 -0.75; O 1.78 -2.20 1.29; O -0.83 1.93 -2.34; O 2.79 -1.07 -1.12; O 2.86 0.48 1.45; O -2.75 -0.42 1.75; O 0.40 0.19 3.35; O 0.00 -3.33 -0.68; O 0.81 -0.96 -3.19; O 1.12 3.20 -0.60", "formation_energy_eV": {"r²SCAN": 4.42, "HSE06": 4.47, "DD-PBE0": 4.47, "HISS": 4.53, "HSE06, relaxed": 4.47}}, {"charge": "−1", "starting_structures": "23", "it_is": "a nitride ion", "its_anions": [{"atom": "N", "its_metals_(and_how_many_O_each_has)": "Ga at 1.86 Å (3 O), In at 2.23 Å (4 O), In at 2.25 Å (4 O), In at 2.29 Å (5 O)", "Bader_charge_e": -1.55}], "from_the_chosen_site_Å": 0.44, "film's_change": {"furthest_move": "In by 1.28 Å", "move_over_0.5_Å": "1 In", "bonds_broken": "2 In–O", "bonds_made": "2 In–O"}, "atoms_within_3.5_Å_xyz": "N 0.00 0.00 0.00; Ga 1.82 -0.28 0.24; In -0.63 0.19 -2.13; In -0.78 1.14 1.77; In -1.51 -1.66 0.47; O -2.50 -0.67 -1.20; O -2.48 -0.16 1.66; O -1.75 2.45 0.36; O 2.05 -1.98 1.17; O 0.15 -3.05 -0.74; O 2.88 -0.72 -1.25; O 2.93 0.72 1.35; O 0.58 0.54 3.27; Ga -0.58 3.23 -0.83; O -0.64 2.30 -2.44; O 0.92 -0.63 -3.31", "its_own_atoms'_wavenumbers_cm⁻¹": [685, 480, 375], "highest_filled_Kohn–Sham_level,_where_it's_over_the_valence_edge_and_lies_at_the_defect,_from_the_conduction_edge_eV": {"HSE06": -1.88, "DD-PBE0": -2.61, "HISS": -2.71, "HSE06, relaxed": -1.93}, "formation_energy_eV": {"r²SCAN": 4.09, "HSE06": 3.93, "DD-PBE0": 3.62, "HISS": 3.77, "HSE06, relaxed": 3.89}, "of_which_the_images'_correction_in_r²SCAN_eV": 0.11, "to_add_for_a_free_energy_eV": {"against": "1 bar of N₂ and 0.2 bar of O₂"}}], "between_the_charges'_forms_in_r²SCAN_Å": {"+1 and 0": 0.7, "+1 and −1": 0.9, "0 and −1": 0.4}, "levels_from_the_conduction_edge_eV": {"(+1/−1)": {"r²SCAN": -0.38, "HSE06": -0.47, "DD-PBE0": -0.79, "HISS": -0.85, "HSE06, relaxed": -0.51}, "(+1/0)": {"r²SCAN": -0.42, "HSE06": -0.41, "DD-PBE0": -0.74, "HISS": -0.94, "HSE06, relaxed": -0.44}, "(0/−1)": {"r²SCAN": -0.33, "HSE06": -0.54, "DD-PBE0": -0.85, "HISS": -0.76, "HSE06, relaxed": -0.58}}, "those_levels_over_the_valence_edge_eV": {"(+1/−1)": {"r²SCAN": 0.9, "HSE06": 1.79, "DD-PBE0": 2.21, "HISS": 2.35, "HSE06, relaxed": 1.8}, "(+1/0)": {"r²SCAN": 0.86, "HSE06": 1.86, "DD-PBE0": 2.26, "HISS": 2.27, "HSE06, relaxed": 1.87}, "(0/−1)": {"r²SCAN": 0.95, "HSE06": 1.73, "DD-PBE0": 2.16, "HISS": 2.44, "HSE06, relaxed": 1.73}}, "correlation_energy_U,_the_second_electron's_level_less_the_first's_eV": {"r²SCAN": 0.09, "HSE06": -0.13, "DD-PBE0": -0.1, "HISS": 0.18, "HSE06, relaxed": -0.14}, "stablest_of_these_charges_at_the_conduction_edge,_before_any_hop": {"r²SCAN": "−1", "HSE06": "−1", "DD-PBE0": "−1", "HISS": "−1", "HSE06, relaxed": "−1"}, "those_methods_agree_on_it": true, "formation_energy_of_this_site's_bare_vacancy,_before_any_settling_elsewhere,_by_charge_eV": {"+2": {"r²SCAN": 3.46, "HSE06": 3.54, "DD-PBE0": 4.2, "HISS": 4.61, "HSE06, relaxed": 3.59}, "0": {"r²SCAN": 3.74, "HSE06": 3.41, "DD-PBE0": 3.43, "HISS": 3.67, "HSE06, relaxed": 3.42}}, "energy_of_filling_it_from_½N₂,_with_electrons_at_the_conduction_edge_eV": {"from charge 0 to −1": {"r²SCAN": 0.35, "HSE06": 0.52, "DD-PBE0": 0.19, "HISS": 0.1, "HSE06, relaxed": 0.47}, "from charge +2 to −1": {"r²SCAN": 0.63, "HSE06": 0.39, "DD-PBE0": -0.57, "HISS": -0.84, "HSE06, relaxed": 0.3}}, "note_on_the_runs": "A run of rough relaxations has up to four, with the time of all and the steps of the longest.", "run_times": ["rough r²SCAN relaxations of a search, in our DFT code, 33 runs (180 atoms): 67 to 1,580 s each on 4 vCPUs (AMD EPYC, Intel Xeon).", "relaxations with a learned potential, and not DFT, 2 runs (180 atoms): 7 to 8 s each on one shared H100.", "r²SCAN relaxation and single point, in our DFT code, 4 runs (180 atoms): 292 to 325 s each on 8 vCPUs (AMD EPYC, AMD EPYC 9755).", "single points in HSE06, DD-PBE0, HISS, with the search for lower states, in our DFT code, 3 runs (180 atoms): 54 to 89 s each on one H100.", "HSE06 relaxation and single point, in our DFT code, 3 runs (180 atoms): 25 to 59 s each on one H100.", "r²SCAN force constants by finite differences, in our DFT code, 3 runs (180 atoms): 284 to 516 s each on 8 vCPUs (AMD EPYC, Intel Xeon).", "the molecule N₂ in each method, with its modes, in our DFT code (2 atoms): 208 s on 8 vCPUs (AMD EPYC 9755).", "the molecule O₂ in each method, in our DFT code (2 atoms): 43 s on one H200.", "rough r²SCAN relaxations of a search, in our DFT code (180 atoms): 38 s on 8 vCPUs (AMD EPYC).", "single points in HSE06, DD-PBE0, HISS, with the search for lower states, in our DFT code (180 atoms): 824 s on 16 vCPUs (AMD EPYC).", "HSE06 relaxation and single point, in our DFT code (180 atoms): 433 s on 16 vCPUs (AMD EPYC).", "single points in r²SCAN, HSE06, DD-PBE0, HISS, with the search for lower states, in our DFT code (180 atoms): 4,662 s on 32 vCPUs (Intel Xeon).", "single points in HSE06, with the search for lower states, in our DFT code (180 atoms): 46 s on one H100."]}